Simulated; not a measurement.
{"formula": "La5Cu4As4O4Cl2", "space_group": "I4/mmm", "property": "surface energy and work function", "of": {"face": "(0 0 1)", "termination": "Cl, with La at 1.35 Å beneath it as cut"}, "method": {"name": "r²SCAN on a slab", "program": "dft", "known_error": "In our r²SCAN tests, work functions were 0.2 eV too low on average and up to 0.7 (37 faces of 16 crystals), and five elements' mean surface energies within 21% of measurement; compounds' are untested."}, "notes": ["The surface stress is rough: in our test on one face of a metal, it went from 0.8 to 1.9 N/m with the mesh and the thickness.", "The cut breaks 11.9 La–Cl (3.19 Å) bonds per nm², for the two new faces together.", "The slab is bare and stoichiometric. A learned potential (PET-OMat) chose its cut and starting positions, from which r²SCAN relaxed it. A reconstruction may have been missed, and no other thickness was tried."], "caution": "Some of these results are doubtful; see the notes after them.", "structure": {"cell": {"a": 4.108, "c": 41.934}, "sites": [["La", "2a", 0, 0, 0], ["La", "4e", 0, 0, 0.1959], ["La", "4e", 0, 0, 0.3619], ["Cu", "8g", 0, 0.5, 0.0648], ["As", "4e", 0, 0, 0.0955], ["As", "4e", 0, 0, 0.4689], ["O", "8g", 0, 0.5, 0.1669], ["Cl", "4e", 0, 0, 0.2719]], "relaxed_in": "r²SCAN", "starting_structure": "a calculated one from the Materials Project", "slab": {"atoms": 19, "thickness_A": 21.0, "surface_cell": {"a": 4.11, "b": 4.11, "gamma": 90.0}}}, "values": {"surface_energy_J_per_m2": 0.23, "work_function_eV": 5.0, "tensile_surface_stress_averaged_over_directions_N_per_m": 1.3, "outer_atoms_move_out_from_slab_middle_A": {"Cl": 0.05}}, "ground_state": {"method": "r²SCAN", "program": "dft", "energy_above_hull_meV_per_atom": 0, "magnetic_order": "none"}, "notes_on_the_results": {"notes": ["The atoms of so soft a crystal can stay where the learned potential left them, with forces under the limit, so the outer atoms' moves are unsure."]}, "run_times": {"this_property": ["The learned potential PET-OMat, first guess at the structure, which DFT may not use (19 atoms): 11 s on 4 vCPUs (AMD EPYC).", "The learned potential PET-OMat, screening and relaxations of candidate slabs, 2 runs: 94 s (at most 165 atoms, 1 face) and 5.0 min (at most 112 atoms, 13 faces) on 16 vCPUs (AMD EPYC).", "r²SCAN relaxation in a fixed cell (19 atoms, 81 k-points, cell with vacuum, 6 steps): 27 s on 4 vCPUs (AMD EPYC 9R45).", "r²SCAN single point, 2 runs (19 atoms): 21 s (196 k-points, cell with vacuum) and 70 s (784 k-points) on 16 vCPUs (AMD EPYC).", "Together these used 2.2 vCPU-hours."]}}